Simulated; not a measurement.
{"series": "Ir(cod)(Cp)* + O* → Ir(cyclo[CCHCHCHCH])(cod)* + OH* (cod is 1,5-cyclooctadiene, C8H12) (Cp is cyclopentadienyl, C5H5) on Ir(211)", "what_changes": "the layer that covers the face", "about": "These values are gathered from the members' own records, and the series may have further members that aren't given here. A pair of members is compared in the methods that have both. The methods disagree on it if two put it in opposite orders, each by more than any stated margin, and it's otherwise too close to tell if one is within that margin. Signs are counted likewise. A percentage is null where the mean size is within the margin. Agreement between methods doesn't show that they're right.", "quantities": [{"quantity": "the top above the reactants, in eV", "methods_and_checks": ["Plane-wave PAW DFT. rev-vdW-DF2 made the structures and vibrations, from starts that learned potentials proposed, and r²SCAN+rVV10, optB88-vdW and RPBE are single points on those structures. optB88-vdW is close kin to rev-vdW-DF2, so their agreement shows little. RPBE has no dispersion, so it binds large fragments too weakly, to the slab and to each other. A star marks what is adsorbed. Energies are electronic, with no zero-point energy unless they say so. PET-MAD ran with D3 dispersion. A covered cell keeps its whole layer, and no barrier to getting through that is counted. Against 15 barriers of small molecules on Ru, Rh, Ir and NiAl, derived from measurements (three are those of functionals that match molecular beams, one of them RPBE), the mean absolute error was 0.41 eV (46% of the mean size) in rev-vdW-DF2, 0.50 (55%) in r²SCAN+rVV10, 0.35 (39%) in optB88-vdW and 0.16 (18%) in RPBE. On average rev-vdW-DF2 put the 7 from the gas 0.56 eV (77%) too low, the 5 splittings on the surface 0.29 eV (31%) too low and the 3 recombinations 0.28 eV (22%) too high. In rev-vdW-DF2, 29 differences between them of over 0.2 eV (0.87 on average) were 58% off, and 86% had the right sign. So rev-vdW-DF2 missed our pass mark (0.2 eV and 25%, with differences under 50% off and 85% right in sign). RPBE met it. Trends between faces are barely tested. No measured case had a halogen, a precursor or a large ligand, or was on Mo or a silicide. That check is of clean faces. Among spectators only two values were checked, water's binding among O on Ru and CO's barrier to burning among O on Rh (with 0.44 of a layer, against the measured 0.5), and the mean absolute error was 0.18 eV (20% of the mean size) in rev-vdW-DF2, 0.33 (37%) in r²SCAN+rVV10, 0.18 (21%) in optB88-vdW and 0.27 (30%) in RPBE. These are too few for a pass."], "members": [{"member": "none", "rev-vdW-DF2": 1.23, "r²SCAN+rVV10": 1.31, "optB88-vdW": 1.31, "RPBE": 1.35}, {"member": "O*, 14 in the cell, or 7.7 a nm²", "note": "Its own record lists doubts.", "rev-vdW-DF2": 0.73, "r²SCAN+rVV10": 0.78, "optB88-vdW": 0.77, "RPBE": 0.84}], "agreement": {"margin": 0.05, "all methods but RPBE": {"on_each_member's_sign": {"agree": 2, "disagree": 0}, "on_each_pair's_order": {"agree": 1, "disagree": 0}}, "all methods": {"on_each_member's_sign": {"agree": 2, "disagree": 0}, "on_each_pair's_order": {"agree": 1, "disagree": 0}}, "r²SCAN+rVV10 against rev-vdW-DF2": {"on_each_member's_sign": {"agree": 2, "disagree": 0}, "on_each_pair's_order": {"agree": 1, "disagree": 0}, "mean_difference": 0.065, "mean_absolute_difference_as_percent_of_the_mean_size": 6.6, "mean_absolute_difference_in_changes_between_members_as_percent_of_their_mean_size": 6.0}, "optB88-vdW against rev-vdW-DF2": {"on_each_member's_sign": {"agree": 2, "disagree": 0}, "on_each_pair's_order": {"agree": 1, "disagree": 0}, "mean_difference": 0.06, "mean_absolute_difference_as_percent_of_the_mean_size": 6.1, "mean_absolute_difference_in_changes_between_members_as_percent_of_their_mean_size": 8.0}, "RPBE against rev-vdW-DF2": {"on_each_member's_sign": {"agree": 2, "disagree": 0}, "on_each_pair's_order": {"agree": 1, "disagree": 0}, "mean_difference": 0.115, "mean_absolute_difference_as_percent_of_the_mean_size": 11.7, "mean_absolute_difference_in_changes_between_members_as_percent_of_their_mean_size": 2.0}}}]}